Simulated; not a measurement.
{"formula": "LaAgP4O12", "space_group": "P2_1/c", "property": "band gap under pressure", "method": {"name": "r²SCAN, from cells of slightly less and more volume with the shape and atoms relaxed, at 0 K", "program": "dft", "known_error": "In our tests of r²SCAN on nine mostly stiff crystals without moments, the gap's dE/d ln V was on average 1.0 eV from the measured one and its dE/dP 7 meV per GPa, though a soft crystal's error per GPa can be many times that."}, "notes": ["The remaining notes are on the crystal's structure and ground state.", "r²SCAN puts Cu's and Ag's filled d levels too high, so such a compound's gap is typically 0.8 to 1.5 eV too narrow, and can close."], "structure": {"cell": {"a": 7.307, "b": 13.232, "c": 12.416, "beta": 125.55}, "sites": [["Ag", "4e", 0.0675, 0.2241, 0.068], ["La", "4e", 0.4619, 0.2155, 0.9758], ["P", "4e", 0.0074, 0.5977, 0.2554], ["P", "4e", 0.119, 0.6139, 0.7367], ["P", "4e", 0.338, 0.6273, 0.1937], ["P", "4e", 0.4278, 0.0875, 0.696], ["O", "4e", 0.0808, 0.5146, 0.7931], ["O", "4e", 0.0869, 0.1411, 0.8962], ["O", "4e", 0.0964, 0.6202, 0.1671], ["O", "4e", 0.1919, 0.6017, 0.4], ["O", "4e", 0.1934, 0.1639, 0.2937], ["O", "4e", 0.2133, 0.6906, 0.8438], ["O", "4e", 0.3037, 0.579, 0.714], ["O", "4e", 0.3183, 0.7102, 0.1058], ["O", "4e", 0.3454, 0.1582, 0.5828], ["O", "4e", 0.3521, 0.5235, 0.1329], ["O", "4e", 0.3592, 0.1063, 0.7861], ["O", "4e", 0.4811, 0.1324, 0.1618]], "relaxed_in": "r²SCAN", "starting_structure": "a measured one from the Crystallography Open Database"}, "values": {"gap_slope_with_pressure_meV_per_GPa": 35.8, "gap_slope_with_log_volume_eV": -1.75, "least_direct_gap_slope_with_log_volume_eV": -1.72, "hydrostatic_bulk_modulus_GPa": 48.9}, "ground_state": {"method": "r²SCAN", "program": "dft", "energy_above_hull_meV_per_atom": 0, "band_gap_eV": 4.37, "magnetic_order": "none"}, "notes_on_the_results": {"notes": ["With 2% less and more volume (steps of 0.02 in ln V), and the shape and atoms relaxed, the pressure changes by +1.03 and −0.93 GPa, which is a bulk modulus of 48.9 GPa. Each 1% of volume changes a by 0.19%, b by 0.40% and c by 0.37%, and the angles too.", "The r²SCAN gap changes by +34 meV when squeezed and by −36 meV when stretched, so dE/d ln V is −1.75 eV and dE/dP is 35.8 meV per GPa.", "The least direct gap changes by +33 meV when squeezed and by −36 meV when stretched, so its dE/d ln V is −1.72 eV and its dE/dP is 35.1 meV per GPa."]}, "run_times": {"this_property": ["r²SCAN relaxation in a fixed cell, 7 runs (72 atoms, 40 k-points): from 63 s (7 steps) to 2.0 min (6 steps) on 16 vCPUs, summing to 10 min.", "r²SCAN single point with band energies, 3 runs (72 atoms, 12 k-points): from 16 s to 31 s (both of those: bands at 22 k-points) on 16 vCPUs, summing to 66 s.", "Together these used 3.0 vCPU-hours."]}}